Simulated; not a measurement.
{"formula": "SrSc2O4", "space_group": "Cmcm", "property": "infrared spectrum", "method": {"name": "r²SCAN, from the harmonic vibrations at Γ and the Born charges", "program": "dft", "known_error": "In our tests of r²SCAN on 200 measured infrared and Raman lines of 41 crystals, half of the frequencies were within 1.6% and nine in ten within 7%, soft ones worst, but no intensity was compared with a measurement."}, "notes": ["By symmetry, the optical modes are 6Ag + 4B1g + 2B2g + 6B3g, seen in Raman spectra alone; 7B1u + 7B2u + 4B3u, seen in infrared spectra alone; and 3Au, seen in neither.", "Only a few kinds of bond are examined in naming a mode's motion, so it may also stretch others.", "The lines are at their harmonic, transverse frequencies. Stability away from Γ wasn't calculated. Intensities are areas, averaged over directions and for a mole of the formula as it's written. A relative one has the largest as 100, and is null where symmetry forbids the line. Brackets give the direction of the field that is absorbed. Only the main shares of the kinetic energy are given.", "The remaining notes are on the crystal's structure and ground state.", "The gap in r²SCAN is typically 20 to 30% too narrow, by our tests."], "caution": "Some of these results are doubtful; see the notes after them.", "values": {"infrared_active_lines": 18, "strongest_line_cm-1": 387, "its_intensity_km_per_mol": 1860, "total_intensity_km_per_mol": 6994, "highest_polar_longitudinal_frequency_cm-1": 703, "lines": [{"frequency_cm-1": 97, "symmetry": "Au", "relative_intensity": null, "raman_active": false, "kinetic_energy": "Sc 83%, O 17%"}, {"frequency_cm-1": 111, "symmetry": "B1g", "relative_intensity": null, "raman_active": true, "kinetic_energy": "Sr 87%"}, {"frequency_cm-1": 113, "symmetry": "B1u (∥ c)", "relative_intensity": 2, "raman_active": false, "kinetic_energy": "Sc 42%, O 40%, Sr 18%"}, {"frequency_cm-1": 137, "symmetry": "B3u (∥ a)", "relative_intensity": 5, "raman_active": false, "kinetic_energy": "Sr 52%, Sc 46%"}, {"frequency_cm-1": 138, "symmetry": "Ag", "relative_intensity": null, "raman_active": true, "kinetic_energy": "Sr 86%"}, {"frequency_cm-1": 153, "symmetry": "B2g", "relative_intensity": null, "raman_active": true, "kinetic_energy": "Sc 98%"}, {"frequency_cm-1": 154, "symmetry": "B1g", "relative_intensity": null, "raman_active": true, "kinetic_energy": "Sc 92%"}, {"frequency_cm-1": 159, "symmetry": "B3g", "relative_intensity": null, "raman_active": true, "kinetic_energy": "Sr 97%"}, {"frequency_cm-1": 197, "symmetry": "B1u (∥ c)", "relative_intensity": 9, "raman_active": false, "kinetic_energy": "Sr 41%, Sc 32%, O 27%"}, {"frequency_cm-1": 199, "symmetry": "B2u (∥ b)", "relative_intensity": 9, "raman_active": false, "kinetic_energy": "O 40%, Sr 37%, Sc 22%"}, {"frequency_cm-1": 231, "symmetry": "B2u (∥ b)", "relative_intensity": 2, "raman_active": false, "kinetic_energy": "Sc 51%, O 29%, Sr 20%"}, {"frequency_cm-1": 236, "symmetry": "B3u (∥ a)", "relative_intensity": 99, "raman_active": false, "kinetic_energy": "O 81%", "motion": "stretches Sc–O"}, {"frequency_cm-1": 237, "symmetry": "Au", "relative_intensity": null, "raman_active": false, "kinetic_energy": "O 89%", "motion": "stretches Sc–O"}, {"frequency_cm-1": 249, "symmetry": "B3g", "relative_intensity": null, "raman_active": true, "kinetic_energy": "Sc 88%"}, {"frequency_cm-1": 301, "symmetry": "B1u (∥ c)", "relative_intensity": 5, "raman_active": false, "kinetic_energy": "O 59%, Sc 39%", "motion": "stretches Sc–O"}, {"frequency_cm-1": 308, "symmetry": "B2u (∥ b)", "relative_intensity": 23, "raman_active": false, "kinetic_energy": "O 93%"}, {"frequency_cm-1": 309, "symmetry": "B1g", "relative_intensity": null, "raman_active": true, "kinetic_energy": "O 94%"}, {"frequency_cm-1": 314, "symmetry": "B3u (∥ a)", "relative_intensity": 3, "raman_active": false, "kinetic_energy": "O 96%"}, {"frequency_cm-1": 318, "symmetry": "Ag", "relative_intensity": null, "raman_active": true, "kinetic_energy": "O 49%, Sc 45%"}, {"frequency_cm-1": 324, "symmetry": "B2u (∥ b)", "relative_intensity": 76, "raman_active": false, "kinetic_energy": "O 54%, Sc 43%", "motion": "stretches Sc–O"}, {"frequency_cm-1": 333, "symmetry": "Ag", "relative_intensity": null, "raman_active": true, "kinetic_energy": "Sc 66%, O 28%"}, {"frequency_cm-1": 348, "symmetry": "B1u (∥ c)", "relative_intensity": 0, "raman_active": false, "kinetic_energy": "O 93%", "motion": "stretches Sc–O"}, {"frequency_cm-1": 358, "symmetry": "B3g", "relative_intensity": null, "raman_active": true, "kinetic_energy": "O 53%, Sc 47%"}, {"frequency_cm-1": 374, "symmetry": "Au", "relative_intensity": null, "raman_active": false, "kinetic_energy": "O 93%", "motion": "stretches Sc–O"}, {"frequency_cm-1": 377, "symmetry": "B3u (∥ a)", "relative_intensity": 27, "raman_active": false, "kinetic_energy": "O 94%", "motion": "stretches Sc–O"}, {"frequency_cm-1": 387, "symmetry": "B1u (∥ c)", "relative_intensity": 100, "raman_active": false, "kinetic_energy": "O 58%, Sc 42%", "motion": "stretches Sc–O"}, {"frequency_cm-1": 417, "symmetry": "B2u (∥ b)", "relative_intensity": 5, "raman_active": false, "kinetic_energy": "O 97%"}, {"frequency_cm-1": 420, "symmetry": "B3g", "relative_intensity": null, "raman_active": true, "kinetic_energy": "Sc 51%, O 49%", "motion": "stretches Sc–O"}, {"frequency_cm-1": 420, "symmetry": "B2g", "relative_intensity": null, "raman_active": true, "kinetic_energy": "O 98%", "motion": "stretches Sc–O"}, {"frequency_cm-1": 423, "symmetry": "B1g", "relative_intensity": null, "raman_active": true, "kinetic_energy": "O 98%", "motion": "stretches Sc–O"}, {"frequency_cm-1": 441, "symmetry": "Ag", "relative_intensity": null, "raman_active": true, "kinetic_energy": "O 80%, Sc 19%"}, {"frequency_cm-1": 448, "symmetry": "Ag", "relative_intensity": null, "raman_active": true, "kinetic_energy": "Sc 57%, O 42%"}, {"frequency_cm-1": 454, "symmetry": "B1u (∥ c)", "relative_intensity": 2, "raman_active": false, "kinetic_energy": "O 97%", "motion": "stretches Sc–O"}, {"frequency_cm-1": 461, "symmetry": "B3g", "relative_intensity": null, "raman_active": true, "kinetic_energy": "O 98%", "motion": "stretches Sc–O"}, {"frequency_cm-1": 532, "symmetry": "Ag", "relative_intensity": null, "raman_active": true, "kinetic_energy": "O 96%"}, {"frequency_cm-1": 553, "symmetry": "B2u (∥ b)", "relative_intensity": 2, "raman_active": false, "kinetic_energy": "O 94%"}, {"frequency_cm-1": 600, "symmetry": "B1u (∥ c)", "relative_intensity": 7, "raman_active": false, "kinetic_energy": "O 99%", "motion": "stretches Sc–O"}, {"frequency_cm-1": 612, "symmetry": "B2u (∥ b)", "relative_intensity": 0, "raman_active": false, "kinetic_energy": "O 66%, Sc 34%", "motion": "stretches Sc–O"}, {"frequency_cm-1": 666, "symmetry": "B3g", "relative_intensity": null, "raman_active": true, "kinetic_energy": "O 87%", "motion": "stretches Sc–O"}]}, "structure": {"cell": {"a": 3.179, "b": 10.447, "c": 10.6}, "sites": [["Sr", "4c", 0, 0.1115, 0.25], ["Sc", "8f", 0, 0.3649, 0.0706], ["O", "4a", 0, 0, 0], ["O", "4c", 0, 0.4355, 0.25], ["O", "8f", 0, 0.2629, 0.6045]], "relaxed_in": "r²SCAN", "starting_structure": "a calculated one from the Materials Project"}, "ground_state": {"method": "r²SCAN", "program": "dft", "energy_above_hull_meV_per_atom": 32, "magnetic_order": "none"}, "notes_on_the_results": {"notes": ["The second strongest line, at 236 cm⁻¹, is 99% as strong as the strongest, so a small error could make them change places.", "The Born charges, as means over directions and each element's atoms, are 2.52 for Sr, 3.79 for Sc and −2.53 for O. A line's dipole needn't follow from the mean Born charges, since their principal values run from −3.68 to −1.64 for O.", "The remaining notes are on the crystal's structure and ground state.", "The crystal lies 32 meV per atom above another structure of this formula, one from the Materials Project in space group Pnma."]}, "run_times": {"this_property": ["r²SCAN DFPT Γ-point phonons, permittivity and Born charges with their ground state (14 atoms, 80 k-points, further k-points of its own for the field's response): 27 s on 16 vCPUs (AMD EPYC)."]}}